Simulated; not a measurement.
{"formula": "TiCoRuSn", "space_group": "F-43m", "property": "optical response and colour of a metal", "method": {"name": "r²SCAN", "program": "dft", "known_error": "In our tests on 21 metals, its reflectance near 633 nm missed the measured one by 4 percentage points in the median, but by 19 to 28 in copper, TiN and AuAl₂, and in an earlier test by 38 in VN."}, "notes": ["The spectrum is that of independent particles, without local fields or spin–orbit coupling. The free electrons' damping isn't calculated, but taken as 0.1 eV. The transitions between bands are smeared by 0.1 eV, and their lifetimes, which would smooth peaks and dips, are left out.", "A reflectance is a flat surface's at normal incidence, and the colour is that of its mirror reflection in daylight. They and ε are means over polarisations. The film is free-standing and has that mean ε, and the sunlight is AM1.5G. The sphere is far smaller than the wavelength, and a value for a range is a mean over photon energy. The dip is the lowest clear local minimum from 390 to 750 nm, and its place is only rough.", "These are the figures of the magnetic order that is given, and can change much with that order. The plasma energy and colour can be far off if the moments are false. Its magnetic order, with its orbitals, has less symmetry than the structure, and so adds to any difference between polarisations. Domains, or warmth, would average that part out.", "The lowest plasmon is taken as the first energy at which ε₁ rises through zero with an ε₂ under 2, or under 5 if that zero is sharp. The strongest peak of energy loss can lie far higher. Over 8 eV ε₁ often grazes zero, so the plasmon can be many eV wide, and another zero could have counted. Its energy hasn't been tested against measurement.", "The remaining notes are on the crystal's structure and ground state.", "r²SCAN puts the magnetic metals Cr, Fe and Co too low in energy beside many of their compounds, so one that has been made can seem unstable, most of all where that element is among its competing phases.", "r²SCAN can give a metal moments that are too large, or that the real one lacks, and can choose the wrong order."], "structure": {"cell": {"a": 6.187}, "sites": [["Ti", "4a", 0, 0, 0], ["Co", "4c", 0.25, 0.25, 0.25], ["Ru", "4d", 0.75, 0.75, 0.75], ["Sn", "4b", 0.5, 0.5, 0.5]], "relaxed_in": "r²SCAN", "starting_structure": "a calculated one from the Open Quantum Materials Database"}, "values": {"unscreened_plasma_energy_of_free_electrons_eV": 2.9, "polarisation_of_plasmon_and_onset": "in the direction in which the crystal conducts best", "lowest_plasmon_eV": 19.45, "interband_onset_eV": null, "reflectance_percent": {"450 nm": 57, "550 nm": 53, "633 nm": 44, "650 nm": 43}, "permittivity_at_633_nm": {"ε1": 20, "ε2": 11}, "dip_in_reflectance": {"wavelength_nm": 670, "reflectance_percent": 42}, "interband_ε2": {"0.5 eV": 30, "0.75 eV": 16, "1 eV": 8.5, "1.25 eV": 16, "1.5 eV": 19, "2 eV": 12, "3 eV": 27, "5 eV": 11}, "colour_CIELAB": {"L*": 77, "a*": -3, "b*": -5, "C*": 6}, "sunlight_absorbed_by_an_opaque_piece_percent": 50, "daylight_through_a_10_nm_film_percent": 18, "width_of_hyperbolic_range_eV": null, "absorption_of_a_small_sphere_in_water_um2_per_um3": {"400 to 700 nm": 6.5, "700 to 1350 nm": 3.5}, "mean_interband_ε2_from_800_to_2500_nm": 16}, "ground_state": {"method": "r²SCAN", "program": "dft", "energy_above_hull_meV_per_atom": 67, "magnetic_order": "antiferromagnetic"}, "notes_on_the_results": {"notes": ["The free electrons' plasma energy is 2.90 eV (3.0 along a, 3.0 along b and 2.6 along c). The plasmon is given for light polarised in the direction in which the crystal conducts best. That polarisation's ε₁ first rises through zero at 0.78 eV, but with an ε₂ of 17 that is too damped to count as a plasmon. The lowest zero that is sharp, or has little loss, is the plasmon at 19.45 eV.", "Up to 8 eV, the mean ε₂ of the transitions between bands has local peaks of 19 at 1.5 eV and 31 at 2.7 eV. For light polarised in the direction in which the crystal conducts best, the ε₂ of the transitions between bands is already over 1 at 0.3 eV, the lowest energy that is looked at, so no onset is given. A clear window, in which it stays under 1 just above the plasmon, is looked for only where the plasmon lies under 5 eV.", "At 633 nm, depending on the polarisation, the reflectance runs from 42 to 47%, a contrast of 5 points.", "Between 0.5 and 5 eV, a small sphere of it in water absorbs with its most prominent peak at 0.84 eV, where its cross-section for each volume is 5.2 μm² per μm³ and ε is 2.9 + 13i for the polarisation that absorbs most. By 5 eV that cross-section has risen further, to 50. The sphere's plasmon needs ε₁ near −3.5 and a small ε₂.", "From 0.56 eV to 0.78 eV, ε₁ is negative for one polarisation and positive for another, and that is the widest of several such stretches. But to count as hyperbolic it has to be larger in size than ε₂ in both, and no such range is 0.05 eV wide. Within that stretch it comes nearest at 0.72 eV, where ε is −2.8 + 21i along a and 2.9 + 19i along c.", "The order of its spins splits polarisations that the structure makes alike, so its contrast between polarisations and any hyperbolic range may owe something to that order, and aren't given as values."]}, "run_times": {"this_property": ["r²SCAN single point with independent-particle optics (8 atoms, 720 k-points, 180-point k-mesh for the optics, 127 bands, k·p interpolation between the k-points, spin-polarised): 3.2 min on 4 vCPUs (AMD EPYC)."]}}